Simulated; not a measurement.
{"formula": "NaSrTlSn", "space_group": "F-43m", "property": "refractive index and optical absorption", "method": {"name": "r²SCAN by independent particles, moved to HSE06's gap, without excitons, local fields, phonons or spin–orbit coupling", "program": "dft", "known_error": "In our test on PbTe, whose gap spin–orbit coupling nearly closes, this method falsely made it a solar cell of 28% efficiency."}, "notes": ["Coordinates of k are in the reciprocal axes of the conventional cell.", "The remaining notes are on the crystal's structure and ground state.", "With spin–orbit coupling a gap in r²SCAN is usually too narrow, so it needn't be nearer the real one than the gap without."], "caution": "Some of these results are doubtful; see the notes after them.", "values": {"refractive_index_at_long_wavelengths": 8.8, "electronic_permittivity": 77.5, "refractive_index_at_589_nm": 0.85, "abbe_number": null, "onset_of_direct_absorption_at_1_per_μm_eV": 0.55, "onset_above_band_gap_eV": 0.19, "onset_of_direct_absorption_at_10_per_μm_eV": 0.65, "direct_absorption_at_589_nm_per_μm": 88, "efficiency_of_an_ideal_solar_cell_0.5_μm_thick_by_direct_absorption_percent": 7.3}, "structure": {"cell": {"a": 7.855}, "sites": [["Na", "4a", 0, 0, 0], ["Sr", "4b", 0.5, 0.5, 0.5], ["Tl", "4c", 0.25, 0.25, 0.25], ["Sn", "4d", 0.75, 0.75, 0.75]], "relaxed_in": "r²SCAN", "starting_structure": "a calculated one from the Alexandria database"}, "ground_state": {"method": "r²SCAN", "program": "dft", "energy_above_hull_meV_per_atom": 52, "magnetic_order": "none"}, "notes_on_the_results": {"notes": ["Spin–orbit coupling takes much of HSE06's gap, so this spectrum, which lacks it, may be far from the real one.", "Every transition is moved up by 0.10 eV, which makes the least direct gap 0.55 eV, as in HSE06. The band gap in HSE06 is 0.36 eV, and without phonons nothing is absorbed between the two.", "The transition across r²SCAN's least direct gap, at a point near k = (0.39, 0.39, 0), is allowed: its Kane energy 2|p|²/m is 4.60 eV, as a mean over polarisations.", "Up to 8 eV, the mean ε₂, smoothed by 0.1 eV, has peaks of 193 at 0.8 eV, 6.2 at 3.8 eV and 2.4 at 7.5 eV.", "Light of 589 nm lies above the direct gap, so the index there is the real part of a complex one, which we haven't tested and which can change fast with the wavelength. The index doesn't rise from 656 nm to 486, where it is 1.09 and 0.75, so it has no Abbe number.", "Sunlight (AM1.5G) offers 67.5 mA/cm² above the band gap of 0.36 eV, of which a film 500 nm thick on a mirror, with no reflection at its front, absorbs 64.9 by direct transitions. With only the radiative loss of a perfect absorber with that gap, a film's efficiency would be 7.3%.", "Spin–orbit coupling, which is left out, leaves little or no band gap, and may move the onsets too. A solar cell's efficiency could be far from this one.", "The onsets share the error of HSE06's gap. In our tests on 27 semiconductors to which it gave under 1 eV, HSE06 missed the measured gap by 0.2 eV on average.", "The remaining notes are on the crystal's structure and ground state.", "In r²SCAN, a gap as narrow as this crystal's is often half the real one, or less."]}, "run_times": {"this_property": ["HSE06 single point with band energies, 6 runs (4 atoms, 5×5×5 k-mesh): from 10 s to 18 s (both of those: bands at 7 k-points) on 16 vCPUs (Intel Xeon), summing to 87 s.", "r²SCAN single point with independent-particle optics (4 atoms, 7×7×7 k-mesh, 50 bands, k·p interpolation between the k-points): 14 s on 4 vCPUs (Intel Xeon).", "r²SCAN single point with independent-particle optics (4 atoms, 7×7×7 k-mesh, 1 k-point for the optics, 12 empty bands): 5 s on 4 vCPUs (Intel Xeon).", "Together these used 24 vCPU-minutes."]}}